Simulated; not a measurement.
{"formula": "VRhPdZn", "space_group": "P4mm", "property": "magnetic ground state among collinear orders", "method": {"name": "r²SCAN", "program": "dft", "known_error": "On metals of V to Ni other than oxides and halides in our tests, it told rightly whether a magnet has a net moment or is an antiferromagnet in 82 of 96, made strong magnets' net moments 14% too large on average, and gave moments to 13 of 22 that have no magnetic order. Its competing phases and elements may have used any of our builds. Put on one zero, their energies agreed within 0.13 meV per atom in nine of ten, but about one magnetic run in fifty ended in another state."}, "notes": ["The moments are spins alone, and a site's is that within a sphere whose radius is about 0.4 of its atom's shortest bond.", "Plain r²SCAN's moments in the antiferromagnetic metals that we tested were about right where the measured ones are large, but 1 to 2 μB too high where those are about 2 μB or less. Plain r²SCAN also gives moments, small or large, to many metals that have no magnetic order."], "caution": "Some of these results are doubtful; see the notes after them.", "structure": {"cell": {"a": 2.822, "c": 6.952}, "sites": [["V", "1a", 0, 0, 0], ["Rh", "1b", 0.5, 0.5, 0.2312], ["Pd", "1b", 0.5, 0.5, 0.7323], ["Zn", "1a", 0, 0, 0.4803]], "relaxed_in": "r²SCAN", "starting_structure": "a calculated one from the Alexandria database"}, "values": {"magnetic_order": "antiferromagnetic", "kind_of_order_is_decided_in_this_method": true, "net_moment_μB_per_formula_unit": 0.0, "site_moments_μB": {"V": [1.16, -1.16]}, "list_of_orders": [{"order": "spins opposed in none of the V–V pairs at 2.82 Å and all at 6.96 Å", "energy_meV_per_magnetic_atom": -12.8}, {"order": "the ground state's order (spins opposed in 1/4 of the V–V pairs at 2.82 Å and all at 6.96 Å)", "energy_meV_per_magnetic_atom": -9.6}, {"order": "spins opposed in 1/4 of the V–V pairs at 2.82 Å and none at 6.96 Å", "energy_meV_per_magnetic_atom": -3.0}, {"order": "spins opposed in none of the V–V pairs at 2.82 Å and half at 6.96 Å", "energy_meV_per_magnetic_atom": -2.9}, {"order": "parallel spins", "energy_meV_per_magnetic_atom": 0}, {"order": "spins opposed in all of the V–V pairs at 2.82 Å and all at 6.96 Å (0.9 μB on V)", "energy_meV_per_magnetic_atom": 56}]}, "ground_state": {"method": "r²SCAN", "program": "dft", "energy_above_hull_meV_per_atom": 70}, "notes_on_the_results": {"notes": ["By their coarse meshes of k-points, the list's energies can be several meV off.", "Spins are opposed in 1/4 of the V–V pairs at 2.82 Å and in half at 3.99 Å. The spins form (102) layers 2.2 Å apart, two up and two down.", "This is the lowest state found from 12 collinear starts. The list's distances and energies, per V, are from rougher runs with fewer k-points, on the structure relaxed from parallel spins. With the two compared states relaxed and with the full k-points, this state lies 18.0 meV per V below parallel spins. The order that is lowest in the list ends 1.7 meV per V above this one. The list leaves out further states, from +4.9 up.", "By our own fit to the orders' energies, the couplings compete. So a non-collinear order, which this search leaves out, may be lower.", "In its magnetic order, a distortion shifts atoms by up to 0.06 Å, which is averaged out in the structure that is given."]}}